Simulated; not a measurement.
{"formula": "PbZrO3", "space_group": "Pbam", "property": "a dopant's or impurity's charge states, levels and formation energy", "of": {"defect": "Sr on Pb's site", "site": ["Pb", "4h", 0.1936, 0.1242, 0.5]}, "series": ["Guests on Pb's site in PbZrO3 (Pbam)", "Sr on Pb's site in different crystals"], "results": {"r²SCAN": {"method": {"name": "r²SCAN supercell at one k-point, searched from several starting structures in PBEsol, corrected for its size, and set against HSE06's band edges, with the energies of the states that are stable or nearly so from a larger supercell of 160 atoms", "program": "VASP 6.6.1 for the supercells and the alignment of the band edges, and our DFT code for the host's permittivities, gap in HSE06 and competing phases, with our own scripts for the search, the relaxations and the size correction", "known_error": "As it's run here, against 16 measured levels of s and p elements on a site (12 in Si or Ge), this method was 0.09 eV off on average, or 7% of the gap (34% at worst), where guessing mid-gap is 31% off. That passed our mark. It gave no value for 2 more. The tests of the method as it's run here weren't blind: the calculation, and our rules for which values count, were refined after results on those cases had been seen, though nothing was fitted to them. Localised holes have come out as much as 0.8 eV too deep, which for Zn in Ga₂O₃ was 108% of the measured depth. Formation energies were checked only for 8 interstitial 3d metals in Si, and were 0.43 eV (16%) from measured ones on average, and mostly too low.", "formation_energies": "They are VASP's, all raised by 0.01 eV, which is our DFT code's difference from it on single points at a charge of 0, each with its own elements. That is because VASP's PAW files here are lighter."}, "values": {"host_band_gap_in_HSE06_eV": 3.85, "stable_charges": null, "transition_levels": [{"charges": "+1/0", "above_valence_band_eV": null, "below_conduction_band_eV": null}, {"charges": "0/-2", "above_valence_band_eV": 3.8, "below_conduction_band_eV": 0.05}], "formation_energy_with_fermi_level_at_valence_band_top_eV": {"+1": null, "0": -0.09, "-1": 4.06, "-2": 7.52}, "formation_energy_with_fermi_level_in_mid_gap_eV": -0.09, "growth_for_these_energies": {"favours_the_defect": "most", "chemical_potentials_from_elements_at_0_K_eV": {"Sr": -5.67, "Pb": -1.39}, "in_equilibrium_with": ["the phases into which the crystal would decompose, in its place", "solid PbO from the Materials Project", "solid Sr₂Zr₇O₁₆ from the Materials Project", "solid ZrO₂ from the Materials Project"]}, "unpaired_electrons": {"+1": 1, "0": 0, "-2": 0}, "capture_of_a_carrier": {"charge_before": -2, "captures": "hole", "zero_phonon_line_eV": 3.46, "relaxation_energy_eV": 0.7, "mean_phonon_energy_meV": 43, "huang_rhys_factor": null, "classical_barrier_to_nonradiative_capture_eV": 2.7, "emission_peak_if_radiative_eV": 2.76, "emission_width_at_300_K_eV": 0.5}}, "bader_charges": {"method": "Bader's partition of r²SCAN's density in our DFT code, on VASP's structures and spins, in units of e. They are usually much smaller than formal charges.", "by_the_cell's_charge": {"0": {"guest": 1.63, "atom_that_it_replaces": 1.38, "nearest_neighbours": [{"element": "O", "count": 8, "mean_charge": -1.37, "in_the_perfect_crystal": -1.35}]}, "−2": {"guest": 1.62, "atom_that_it_replaces": 1.38, "nearest_neighbours": [{"element": "O", "count": 10, "mean_charge": -1.37, "in_the_perfect_crystal": -1.35}]}}}, "second_code": {"method": "Our DFT code repeated the stable states in r²SCAN as single points on VASP's structures and spins, with its own PAW files and its own energies of the elements. It then searched each for a lower electronic state, with the spin free and the atoms held. The structures, the band edges, any change in a larger supercell and any hydrogen-like estimate are taken from the first calculation, so those aren't checked. For a localised carrier only the closed shell at its structure was repeated, since its energy is taken from that.", "levels_above_valence_band": {"(0/−2)": {"VASP_eV": 3.8, "dft_eV": 3.8, "difference_as_percent_of_the_gap": 0.0}}, "formation_energy_from_the_elements_in_mid_gap": {"VASP_eV": -4.37, "dft_eV": -4.36, "difference_as_percent": 0.3}, "search_by_charge": {"0": "It found no state more than 0.05 eV lower.", "−2": "It found no state more than 0.05 eV lower."}}}, "HSE06": {"method": {"name": "HSE06 supercell at one k-point, with the atoms relaxed from where r²SCAN left them after a search in PBEsol, and corrected for its size, with r²SCAN's changes of energy in a larger supercell of 160 atoms", "program": "Our DFT code, after the semilocal runs in VASP 6.6.1, with our own scripts for the search, the relaxations and the size correction", "known_error": "As it's run here, against 18 measured levels of s and p elements on a site (13 in Si or Ge), this method was 0.08 eV off on average, or 9% of the gap (36% at worst), and mostly too high, where guessing mid-gap is 32% off. That passed our mark. The tests of the method as it's run here weren't blind: the calculation, and our rules for which values count, were refined after results on those cases had been seen, though nothing was fitted to them. It usually binds a localised hole less deeply than the study in r²SCAN does."}, "values": {"stable_charges": null, "transition_levels": null}}, "DD-RSH-CAM": {"method": {"name": "DD-RSH-CAM supercell at one k-point, with the atoms relaxed from where r²SCAN left them after a search in PBEsol, and corrected for its size, with r²SCAN's changes of energy in a larger supercell of 160 atoms", "program": "Our DFT code, after the semilocal runs in VASP 6.6.1, with our own scripts for the search, the relaxations and the size correction", "known_error": "As it's run here, against 16 measured levels of s and p elements on a site (13 in Si or Ge), this method was 0.10 eV off on average, or 10% of the gap (42% at worst), and mostly too high, where guessing mid-gap is 31% off. That passed our mark. It gave no value for 2 more. The tests of the method as it's run here weren't blind: the calculation, and our rules for which values count, were refined after results on those cases had been seen, though nothing was fitted to them. Localised holes have come out over 1 eV too deep, which for Li in MgO is over 150% of the measured depth."}, "values": {"stable_charges": null, "transition_levels": null}}}, "agreement": "This defect has settled charges or levels only in r²SCAN, so no other functional confirms them.", "formation_energy_from_the_elements_in_mid_gap": {"about": "The guest comes from its element at 0 K, and any atom that it replaces returns to its own, so no compound limits their chemical potentials. The Fermi level is in the middle of HSE06's gap, and each method has its own lowest charge there. The elements have r²SCAN's structures and magnetic orders in each method, but for weak moments and moves worth under 0.05 eV, and any change that r²SCAN found in a larger supercell is added in each. Unless it's noted otherwise, the r²SCAN and rev-vdW-DF2 values are VASP's, shifted by our DFT code's difference from it on single points in r²SCAN. The HSE06 value comes from the same code and supercells as its levels, with no dispersion forces. The rev-vdW-DF2 value comes from single points in VASP on r²SCAN's structures and spins, at each charge within 0.5 eV of the lowest in r²SCAN. HSE06's and rev-vdW-DF2's formation energies haven't been checked against measurements.", "r²SCAN": {"program": "VASP, shifted towards our DFT code", "charge": 0, "energy_eV": -4.36}, "HSE06": {"no_value": "It isn't settled in this method."}, "rev-vdW-DF2": {"program": "VASP, shifted towards our DFT code", "charge": 0, "energy_eV": -4.23}, "agreement": {"on_the_sign": "they agree", "spread_eV": 0.13, "spread_as_percent_of_the_mean_size": 3}}, "explaining_quantities": {"about": "These are for the first supercell, and the charges that came out stable, except those whose energy is only an estimate. Each functional relaxes from the last one's structure, and stops once it's predicted to gain under 8 meV more (16 in r²SCAN, after its first step), so distances may be a few hundredths of an Å off its own minimum, or still the last one's. One k-point can split bonds that should be equal, by as much as 6% for a soft centre in a narrow gap, and so a splitting of that size doesn't show a real distortion. A guest's move off its site may be false too. Orbitals are Kohn–Sham ones at the supercell's one k-point, which misses the band edges, and count from that functional's own valence-band top with no correction for the cell's charge, so they aren't transition levels. The nearest atoms needn't all be bonded.", "host_band_edges_on_r²SCAN's_structure_with_the_mean_potentials_aligned": {"r²SCAN": {"valence_band_top_eV": 0.0, "conduction_band_bottom_eV": 3.27}, "HSE06": {"valence_band_top_eV": -0.44, "conduction_band_bottom_eV": 3.41}}, "host_static_permittivity_in_r²SCAN_principal_values": [45.6, 101.4, 156.6], "r²SCAN": {"moments_and_shares": "within VASP's atomic spheres", "nearest_atoms_of_the_replaced_atom_Å": {"O": [2.51, 2.51, 2.51, 2.65, 2.83, 2.83, 3.01, 3.01]}, "by_charge": {"+1": {"is_settled": false, "nearest_atoms_Å": {"O": [2.55, 2.63, 2.69, 2.72, 2.74, 2.74, 2.75, 2.79]}, "guest_off_its_site_Å": 0.15, "largest_move_of_a_host_atom_Å": 0.26, "percent_of_the_trapped_carrier_on_the_guest": 0}, "0": {"is_settled": false, "no_atom_moved_in_this_functional": true, "nearest_atoms_Å": {"O": [2.57, 2.62, 2.64, 2.71, 2.71, 2.74, 2.82, 2.85]}, "guest_off_its_site_Å": 0.16, "largest_move_of_a_host_atom_Å": 0.2, "the_cell's_moment_μB": 0, "highest_filled_orbital": {"eV": -0.23, "percent_on_the_guest": 0}, "lowest_empty_orbital": {"eV": 3.9, "percent_on_the_guest": 0}}, "-2": {"is_settled": false, "nearest_atoms_Å": {"O": [2.63, 2.65, 2.68, 2.68, 2.73, 2.73, 2.74, 2.75, 3.15, 3.18]}, "guest_off_its_site_Å": 0.16, "largest_move_of_a_host_atom_Å": 1.11, "the_cell's_moment_μB": 0, "highest_filled_orbital": {"eV": 2.4, "percent_on_the_guest": 0}, "lowest_empty_orbital": {"eV": 3.76, "percent_on_the_guest": 1}}}}}, "structure": {"host": {"relaxed_in": "r²SCAN", "relaxed_by": "our DFT code", "cell": {"a": 5.916, "b": 11.826, "c": 8.22}, "sites": [["Pb", "4g", 0.2027, 0.1301, 0], ["Pb", "4h", 0.1936, 0.1242, 0.5], ["Zr", "8i", 0.2397, 0.3762, 0.2504], ["O", "4e", 0, 0, 0.2963], ["O", "4f", 0, 0.5, 0.2687], ["O", "4g", 0.1987, 0.9032, 0], ["O", "4h", 0.2235, 0.8446, 0.5], ["O", "8i", 0.0328, 0.2382, 0.2205]], "starting_structure": "a measured one from the Crystallography Open Database"}, "defect_in_r²SCAN": {"supercell_vectors_Å": [[-5.916, 0.0, 8.22], [5.916, 0.0, 8.22], [0.0, 11.826, 0.0]], "the_16_nearest_atoms_from_the_guest_by_charge_Å": {"+1, not settled": [["O", 0.36, 2.53, 0.0], ["O", -1.38, -1.56, 1.61], ["O", 1.46, -1.33, -1.82], ["O", -1.47, -1.65, -1.6], ["O", -2.71, 0.37, 0.0], ["O", -1.04, 1.23, -2.22], ["O", 1.53, -1.38, 1.82], ["O", -1.09, 1.28, 2.23], ["O", 3.18, 0.34, 0.0], ["O", 1.82, 1.61, 2.3], ["O", -0.01, -3.35, 0.01], ["O", 1.87, 1.65, -2.27], ["Zr", -2.85, 0.0, 2.03], ["Zr", -2.86, -0.02, -2.02], ["Zr", 0.1, 2.95, -2.04], ["Zr", 0.11, 2.95, 2.05]], "0, not settled": [["O", 0.36, 2.55, 0.0], ["O", -1.36, -1.49, 1.69], ["O", -1.38, -1.5, -1.68], ["O", 1.51, -1.33, -1.82], ["O", -2.69, 0.37, 0.0], ["O", 1.54, -1.35, 1.82], ["O", -1.08, 1.32, -2.25], ["O", -1.1, 1.34, 2.26], ["O", 3.21, 0.38, 0.0], ["O", -0.01, -3.27, 0.01], ["O", 1.83, 1.64, 2.3], ["O", 1.87, 1.67, -2.27], ["Zr", -2.84, 0.0, -2.03], ["Zr", -2.84, 0.02, 2.04], ["Zr", 0.21, -2.91, -2.04], ["Zr", 0.21, -2.91, 2.06]], "-2, not settled": [["O", 0.23, 2.62, 0.0], ["O", -2.63, 0.3, 0.0], ["O", -1.38, -1.6, 1.64], ["O", -1.38, -1.6, -1.65], ["O", 1.52, -1.41, 1.77], ["O", 1.52, -1.4, -1.78], ["O", -1.06, 1.19, 2.23], ["O", -1.05, 1.19, -2.24], ["O", 1.84, 1.56, 2.03], ["O", 1.84, 1.57, -2.06], ["O", 3.32, 0.31, 0.0], ["O", 0.0, -3.37, 0.0], ["Zr", -2.84, -0.06, 2.05], ["Zr", -2.83, -0.06, -2.05], ["Zr", 0.1, 2.93, -2.08], ["Zr", 0.09, 2.93, 2.08]]}}}, "notes": {"on all the methods": ["The perfect crystal gains by a distortion that a defect or a carrier set off in another calculation, so it is probably unstable at 0 K. These numbers count from the undistorted form, and a state whose cell has taken up that distortion comes out too low.", "Charges from +2 to −2 were calculated, in a supercell of 80 atoms whose images lie 10.1 Å apart. There, at one mean-value k-point, away from Γ, VASP relaxed 88 defect structures with PBEsol, and then, with r²SCAN, the best at each charge that the defect held. A relaxation stops, often at its first step in the second functional, once it is predicted to gain under 4 meV more in the first or 8 meV in the second (16 after its first step), and that gain is counted. One that runs out of steps may have up to 50 meV left. The size correction (after Kumagai and Oba) uses a static permittivity of 46 to 157 by axis. Of the structures in PBEsol, 40 began from random distortions on the reported site, at charges of +2, 0, −1 and −2, and 20 of these came to no usable end. Where PBEsol left other forms near the best there, the lowest few were relaxed in r²SCAN too. That stage, with its finds carried to nearby charges, lowered the first supercell's own state by 1.03 eV at +2. Since the first supercell's size can decide between close structures, three more of them, at a charge of −2, were relaxed in r²SCAN in a larger one too. No clearly lower state came of that. Each of two sites of Pb had its own search through the charges. The numbers here are for the site Pb2, on which the defect costs least in r²SCAN, to within 0.1 eV, in mid-gap.", "An electron that might trap itself beside it wasn't sought.", "An element's sites are numbered in the order in which the structure lists them.", "Every value leaves out spin–orbit coupling, which in r²SCAN narrows the host's gap by 0.29 eV (9%).", "The host was relaxed with its symmetry kept. On a coarser k-mesh that both codes took, VASP's gap with the supercell's PAW files differs from our DFT code's in HSE06 by +0.016 eV (+0.4%), and in DD-RSH-CAM by +0.048 eV (+1.1%). The conduction-band bottom is set by our DFT code's gap, so depths below it from VASP's cells would change by as much against VASP's own.", "DD-RSH-CAM's share of exact exchange comes from the electronic permittivity in r²SCAN, and wasn't made self-consistent. Fitted to the screening in the random-phase approximation on r²SCAN's bands, its inverse range is 1.36 Å⁻¹.", "The search can still miss a lower structure. In 91 settled defects of a random sample, twelve further random starting structures at each charge that they held lowered the least energy at some Fermi level by over 0.1 eV in 11, in r²SCAN's first supercell. The median of those falls was 0.4 eV (17% of the gap), and the largest 1.9 eV. Counting unstable charges too, 27 of 424 states fell by over 0.1 eV. This record's values include no such further random structures.", "To scale any error here, 0.1 eV is 2.6% of this crystal's gap in HSE06. The tests and other runs of ours that the methods' notes cite mostly used earlier builds of the programs."], "on r²SCAN": ["Aligned by the mean electrostatic potential, HSE06's valence-band top lies 0.45 eV below r²SCAN's, and its conduction-band bottom 0.14 eV above r²SCAN's, whose gap is 3.27 eV with the supercell's settings. Unless it is said below, a deep level stays put while those edges move, so its depth changes by that edge's shift.", "With r²SCAN, VASP also relaxed the states that are stable or nearly so in a larger supercell, of 160 atoms whose images lie 14.4 Å apart, and corrected them likewise. That changed their energies by +0.05 eV at +1 with the hole trapped, +0.04 eV at 0, +0.10 eV at −1 and +0.14 eV at −2. The results include those changes, while the structures and the relaxation that follows a capture are the first cell's. Any other charge takes the change of the nearest one that was repeated without a trapped carrier. Counting from the valence-band top, the first cell alone gave (+1/0) at 0.36 eV; (0/−2) at 3.75 eV. Not all of that is settled.", "The level (0/−2) takes more than one electron at once (negative U), and there the charge −1 lies 0.34 eV higher.", "At a charge of 0, it has 8 O at 2.57 to 2.85 Å, where Pb had 8 O at 2.49 to 3.01 Å. At a charge of −2, it has 10 O at 2.63 to 3.18 Å, where Pb had 8 O at 2.49 to 3.01 Å, and one O atom has moved 1.1 Å towards the defect's site. At a charge of +1 the defect has the localised hole. 28% of its orbital is on one Pb, with 49% in all on three O nearby. The Pb's 3 bonds to O, of 2.45 to 2.52 Å, shorten by between 0.12 and 0.17 Å. The Pb moves 0.22 Å relative to those neighbours.", "These energies put the crystal 34 meV per atom above its competing phases of other formulas, so it is taken as level with them, which narrows the chemical potentials' range or fixes them.", "At a charge of −2 the defect can capture a hole from the valence-band top, which frees 3.46 eV. The atoms then move, by 6.7 amu^½ Å in mass-weighted distance, and give 0.70 eV to phonons, so the emission peaks at 2.76 eV. Of that relaxation, 0.12 eV is the correction for the cell's size, mostly for the ions' polarisation beyond it. The motion and its forces are only those within the cell. By the forces that set off that motion, the phonons' mean energy is 43 meV. That makes the band 0.41 eV wide at half its height in the cold, and 0.50 eV at 300 K. The two states' parabolas cross 2.7 eV up, which is the classical barrier to capture without light. Any error in HSE06's gap passes into these energies. This capture is at the level (−1/−2), 3.46 eV above the valence-band top and 0.39 eV below the conduction-band bottom. That isn't among the levels above, since the state at a charge of −1 misses being stable by 0.34 eV where it comes nearest. In that state, with one unpaired electron and 46% of the atoms' spin on one Pb, it has 8 O at 2.59 to 2.74 Å, where Pb had 8 O at 2.49 to 3.01 Å. Stiff modes rule the phonons' mean energy, and far softer ones the atoms' motion, so that Huang–Rhys factor can't be trusted. The hole is taken from its band's edge, though by this method it first traps itself in this crystal, by perhaps 0.29 eV, which would lower the zero-phonon line by as much. In our tests of an earlier version of this method in GaN, emission peaks were 0.15 to 0.9 eV too low, or 4 to 26% of its gap.", "That near the conduction-band bottom, and at so high a charge, (0/−2) may not lie in the gap at all, given the error of the correction for the cell's size.", "The levels on the other site are only for information, and are from r²SCAN's energies in the first supercell, counted from HSE06's valence-band top. On Pb1 it costs 0.09 eV more in mid-gap, and has (+1/0) at 0.31 eV; (0/−2) at 3.75 eV.", "These further numbers aren't settled. A state at a charge of +2 isn't counted, since this method can't put a further, loosely held hole on the same footing as the trapped first one. If it is counted, then by r²SCAN's own states, at +2, 0, −1 and −2, without the trapped one, (+2/0) lies 0.48 eV above the valence-band top.", "The charge +1 may not be stable, since r²SCAN's own state with two holes binds each more deeply, so its energy and levels aren't settled.", "These numbers aren't settled, and are only for information. The charges that came out stable are +1, 0 and −2. With the Fermi level at the valence-band top, the formation energy came out at −0.43 eV at a charge of +1. A localised carrier's energy is from an orbital of the distorted cell without it, and moves with its band edge from r²SCAN to HSE06. Counted from the valence-band top, the runs put the level (+1/0) at 0.34 eV.", "O₂ is taken as no richer than at 1000 K and 1 bar, and all else is at 0 K. With the Fermi level less than 0.10 eV below the conduction-band bottom its energy is below zero, so it would form until it had pushed the Fermi level back. When neutral it costs about nothing, so it mixes freely with the host.", "The level (0/−2) lies inside r²SCAN's own conduction band, and would leave the gap if it moved with that edge to HSE06's. In GaN, two holes that spread as far over their neighbours as this one still came out about 0.2 eV too deep, or 6% of its gap, in the larger supercell. In such a compound of Pb, HSE06's gap may be too wide as well as too narrow, and the levels' depths err with it. The edges' error also passes into the formation energies of charged states, and of those with a shallow or localised carrier.", "The chemical potentials rest on energies at 0 K in r²SCAN, by our DFT code, of the elements, the host and any competing phases, each relaxed within its symmetry and searched for lower magnetic states in small cells. Those phases were picked from lists of known and predicted crystals by earlier calculations and learned potentials' estimates, so one may have been missed. Unmeasured cells that seem to be only the host with a little of the guest weren't counted.", "The formation energy depends only on the difference between the two chemical potentials, and other pairs may give the same.", "The potentials depend on a compound of which our lists have no measured structure. If it isn't really so stable, the defect would usually cost less.", "Between the charges 0 and −2 this Sr's Bader charge changes by only 0.01 e, so the carriers that make that difference probably lie mostly on the host's atoms.", "This Sr has its usual valence at a charge of 0, so at −2 the last electrons may be trapped on the host's atoms beside it.", "Only the nearest neighbours are listed, so longer bonds may be left out."], "on HSE06": ["Our DFT code then relaxed the perfect cell and five of the defect's structures in HSE06, on the same lattice. The perfect cell's atoms moved by up to 0.05 Å, which gained 0.08 eV, and the defect's structures were given the same moves beforehand. The valence-band top and the gap of 3.92 eV are HSE06's by our DFT code for the crystal's own cell, whose atoms were relaxed likewise, but on a k-mesh and with its symmetry kept. That widened the gap by 0.07 eV.", "At each structure's end our DFT code searched for a lower electronic state, with the net spin free. The atoms were held in that search, so it can miss a state that is lower only once they have moved. For the states that count it found none more than 0.03 eV lower.", "With r²SCAN, VASP also relaxed the states that are stable or nearly so in a larger supercell, of 160 atoms whose images lie 14.4 Å apart, and corrected them likewise. That changed their energies by +0.05 eV at +1, +0.04 eV at 0, +0.10 eV at −1 and +0.14 eV at −2. HSE06 wasn't run in that cell, and its energies at those charges are given the same changes. Any other charge takes the change of the nearest one that was repeated without a trapped carrier. Where its own hole is spread and not trapped, that state takes the change of the one without it.", "Its levels in HSE06 aren't settled, since not every run finished soundly.", "Counting from the valence-band top, the study from r²SCAN's energies, in HSE06's gap of 3.85 eV on r²SCAN's structure, has (+1/0) at 0.34 eV; (0/−2) at 3.80 eV. That study's energy at a charge of +1 isn't plain r²SCAN's, whose self-interaction tends to spread a carrier. The trapped hole's energy is taken from its orbital, as calculated in the same structure without that carrier. Not all of that study's levels are settled.", "These further numbers aren't settled. A state at a charge of −2 isn't counted, since in the hybrid even the atoms far from the defect moved a long way. If it is counted, then by HSE06's own states, at +2, +1, 0, −1 and −2, the metastable (+1/0) lies 0.11 eV above the valence-band top, (+2/0) lies 0.41 eV above the valence-band top and (0/−2) lies 0.14 eV below the conduction-band bottom."], "on DD-RSH-CAM": ["Our DFT code then relaxed the perfect cell and five of the defect's structures in DD-RSH-CAM, on the same lattice. The perfect cell's atoms moved by up to 0.17 Å, which gained 0.35 eV, and the defect's structures were given the same moves beforehand. The valence-band top and the gap of 4.42 eV are DD-RSH-CAM's by our DFT code for the crystal's own cell, whose atoms were relaxed likewise, but on a k-mesh and with its symmetry kept. That widened the gap by 0.08 eV. DD-RSH-CAM's share of exact exchange falls from 100% at short range to 18% at long range, which is the inverse of the crystal's electronic permittivity, and is half way between at 0.4 Å. Where a band edge is made of d levels whose shell isn't full, DD-RSH-CAM's gap can be far too wide: by 1 to 3 eV in the monoxides from MnO to NiO (Liu et al., 2020, J. Phys.: Condens. Matter 32, 015502). In our tests it is 0.7 eV too wide in TiO₂, whose shell is empty, and in LiCoO₂, whose cobalt has no moment, it is 6.5 eV where HSE06 gives 4.2.", "At each structure's end our DFT code searched for a lower electronic state, with the net spin free. The atoms were held in that search, so it can miss a state that is lower only once they have moved. For the states that count it found none more than 0.03 eV lower.", "With r²SCAN, VASP also relaxed the states that are stable or nearly so in a larger supercell, of 160 atoms whose images lie 14.4 Å apart, and corrected them likewise. That changed their energies by +0.05 eV at +1, +0.04 eV at 0, +0.10 eV at −1 and +0.14 eV at −2. DD-RSH-CAM wasn't run in that cell, and its energies at those charges are given the same changes. Any other charge takes the change of the nearest one that was repeated without a trapped carrier. Where its own hole is spread and not trapped, that state takes the change of the one without it.", "Its levels in DD-RSH-CAM aren't settled, since not every run finished soundly.", "Counting from the valence-band top, the study from r²SCAN's energies, in HSE06's gap of 3.9 eV, has (+1/0) at 0.34 eV; (0/−2) at 3.80 eV. That puts (+1/0) 3.52 eV and (0/−2) 0.05 eV below HSE06's conduction-band bottom. That study's energy at a charge of +1 isn't plain r²SCAN's, whose self-interaction tends to spread a carrier. The trapped hole's energy is taken from its orbital, as calculated in the same structure without that carrier. Not all of that study's levels are settled.", "These further numbers aren't settled. A state at a charge of −2 isn't counted, since in the hybrid even the atoms far from the defect moved a long way. If it is counted, then by DD-RSH-CAM's own states, at +2, +1, 0, −1 and −2, the metastable (+1/0) lies 0.39 eV above the valence-band top, (+2/0) lies 0.68 eV above the valence-band top and (0/−2) lies 0.36 eV below the conduction-band bottom."]}, "run_times": ["HSE06 single point, with a search for lower states, in our DFT code (80 atoms): 17 s on one H100.", "HSE06 relaxation, with a search for lower states, in our DFT code (80 atoms): 17 s on one H200.", "HSE06 band edges of the host in our DFT code (40 atoms): 43 s on 16 vCPUs (AMD EPYC).", "HSE06 relaxation of the host's own cell in our DFT code (40 atoms): 519 s on 8 vCPUs (Intel Xeon).", "HSE06 band edges of the host in our DFT code (40 atoms): 272 s on 8 vCPUs (Intel Xeon).", "HSE06 relaxation, with a search for lower states, in our DFT code, 5 runs (80 atoms): 1,074 to 3,960 s each on 8 vCPUs (AMD EPYC, Intel Xeon).", "DD-RSH-CAM single point, with a search for lower states, in our DFT code (80 atoms): 790 s on 8 vCPUs (AMD EPYC).", "DD-RSH-CAM relaxation, with a search for lower states, in our DFT code, 6 runs (80 atoms): 965 to 6,157 s each on 8 vCPUs (AMD EPYC, Intel Xeon).", "DD-RSH-CAM band edges of the host in our DFT code (40 atoms): 105 s on 16 vCPUs (AMD EPYC).", "DD-RSH-CAM relaxation of the host's own cell in our DFT code (40 atoms): 431 s on 8 vCPUs (AMD EPYC).", "DD-RSH-CAM band edges of the host in our DFT code (40 atoms): 444 s on 8 vCPUs (Intel Xeon).", "r²SCAN single point, with a search for lower states, in our DFT code, 4 runs (80 atoms): 69 to 162 s each on 8 vCPUs (AMD EPYC, Intel Xeon).", "r²SCAN single point of a reference in our DFT code, 2 runs (1 atoms): 3 to 4 s each on 8 vCPUs (AMD EPYC)."]}